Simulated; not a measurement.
{"formula": "InBO3", "space_group": "R-3c", "property": "point defect", "of": {"defect": "Co on In's site"}, "method": {"name": "r²SCAN supercell at one k-point, searched from several starting structures in PBEsol, corrected for its size, and set against HSE06's band edges", "program": "VASP 6.6.1, with our DFT code for the band edges and the permittivity, and pydefect 0.10.1 for the correction", "known_error": "Twenty-nine levels of Ti to Cu, nearly all in tetrahedral semiconductors, were 0.2 eV from measured ones on average, but both in gaps of over 3.5 eV were 0.8 too high; formation energies were 0.5 eV off for Schottky and Frenkel pairs, nearly all in halides, and a like calculation of neutral oxygen vacancies was 0.8 eV off."}, "notes": ["Charges from +2 to −4 were calculated, in a supercell of 80 atoms whose images lie 9.7 Å apart. There, at one mean-value k-point, away from Γ, VASP relaxed 30 defect structures with PBEsol, and then, with r²SCAN, the best at each charge that the defect held. A relaxation stops, often at its first step in the second functional, once it is predicted to gain under 4 meV more in the first or 8 meV in the second, and that gain is counted. One that runs out of steps may have up to 50 meV left. The size correction (after Kumagai and Oba) uses a static permittivity of 9.3 to 9.5 by axis.", "An electron that might trap itself beside it wasn't sought. Only the nearest neighbours are listed, so longer bonds may be left out.", "The remaining notes are on the crystal's structure and ground state.", "The gap in r²SCAN is typically 20 to 30% too narrow, by our tests."], "caution": "Some of these results are doubtful; see the notes after them.", "values": {"stable_charges": null, "transition_levels": null, "formation_energy_with_fermi_level_at_valence_band_top_eV": null, "formation_energy_with_fermi_level_in_mid_gap_eV": null}, "structure": {"cell": {"a": 4.841, "c": 15.511}, "sites": [["In", "6b", 0, 0, 0], ["B", "6a", 0, 0, 0.25], ["O", "18e", 0.2844, 0, 0.25]], "relaxed_in": "r²SCAN", "starting_structure": "a measured one from the Crystallography Open Database"}, "ground_state": {"method": "r²SCAN", "program": "our DFT code", "energy_above_hull_meV_per_atom": 0, "magnetic_order": "none"}, "notes_on_the_results": {"notes": ["The band edges are HSE06's, by our DFT code, 4.7 eV apart. Aligned by the mean electrostatic potential, HSE06's valence-band top lies 0.83 eV below r²SCAN's, and its conduction-band bottom 0.26 eV above r²SCAN's, whose gap is 3.61 eV with the supercell's settings. Unless it is said below, a deep level stays put while those edges move, so its depth changes by that edge's shift.", "The defect's levels aren't settled, since at a charge of −2 and −3 a run didn't finish or didn't settle.", "The study goes on without counting those runs of the defect, so none of the numbers below is settled. That leaves no calculated state at a charge of −2 and −3, though one there may be stable. It may lie far lower, so any formation energy below may be far too high, and any charge beyond those that were calculated is a guess. As the Fermi level rises through the gap, the defect's charge goes from +1 to 0, then −1. (+1/0) lies 1.01 eV above the valence-band top and 3.70 eV below the conduction-band bottom. (0/−1) lies 2.35 eV above the valence-band top and 2.35 eV below the conduction-band bottom.", "At a charge of 0, with four unpaired electrons and 80% of the atoms' spin on one Co, it has 6 O at 2.03 to 2.08 Å, where In had 6 O at 2.17 Å. At a charge of −1, with three unpaired electrons and 92% of the atoms' spin on one Co, it has 6 O at 2.14 Å, where In had 6 O at 2.17 Å. At a charge of +1, with one unpaired electron and 88% of the atoms' spin on one Co, it has 6 O at 1.96 Å, where In had 6 O at 2.17 Å.", "Formation energy, not settled: 1.00 eV with the Fermi level in mid-gap (0.00 eV at the valence-band top and −1.35 eV at the conduction-band bottom), under the conditions of growth that favour the defect most, with chemical potentials, counted from the elements at 0 K, of −1.72 eV for Co and −3.43 eV for In, in equilibrium with O₂ gas at 1000 K and 1 bar, solid B₂O₃ from the Materials Project and solid Co₃O₄ from the Materials Project. Where the energy is below zero, the defect would form until it had moved the Fermi level.", "At a charge of 0 the defect can capture an electron from the conduction-band bottom, which frees 2.35 eV. Its luminescence isn't settled, since its levels aren't, so these numbers are only for information. The atoms then move, by 1.2 amu^½ Å in mass-weighted distance, and give 0.80 eV to phonons, so the emission peaks at 1.56 eV. Of that relaxation, 0.35 eV is the correction for the cell's size, mostly for the ions' polarisation beyond it. The motion and its forces are only those within the cell. By the forces that set off that motion, the phonons' mean energy is 89 meV, and so the Huang–Rhys factor is 8.9. That makes the band 0.63 eV wide at half its height in the cold, and 0.65 eV at 300 K. The two states' parabolas cross 0.76 eV up, which is the classical barrier to capture without light. Any error in HSE06's gap passes into these energies.", "At a charge of −3 at least one starting structure didn't settle, or rearranged the whole cell, and is left out. Where Co has a partly filled d or f shell, its levels are less sure, since r²SCAN misplaces such a shell."]}, "run_times": {"this_property": ["Our DFT code, r²SCAN single point (10 atoms, 108 k-points): 4 s on 4 vCPUs (AMD EPYC 9R45).", "Our DFT code, HSE06 single point (10 atoms, 4×4×4 k-mesh): 5 s on 16 vCPUs (AMD EPYC).", "Our DFT code, r²SCAN single point with band energies (10 atoms, 196 k-points, bands at 4 k-points): 6 s on 4 vCPUs (Intel Xeon 6975P-C).", "Our DFT code, r²SCAN DFPT Γ-point phonons, permittivity and Born charges with their ground state (10 atoms, 108 k-points, further k-points of its own for the field's response): 21 s on 4 vCPUs (Intel Xeon 6975P-C).", "pydefect, finite-size charge corrections, 32 runs: 2 to 3 s each on 4 vCPUs, summing to 66 s.", "Its runs, timed or not, include those on the perfect crystal, and any on an element, but not those behind its hull of competing phases."]}}